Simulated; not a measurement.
{"fragment": "Cu(hfac)(vtms)", "formula": "CuSiC10H13O2F6", "abbreviations": {"vtms": "vinyltrimethylsilane, SiC5H12", "hfac": "hexafluoroacetylacetonate, C5HO2F6"}, "face": "θ-CuAl₂(001)", "about": "Part of a network of reactions for the thermal atomic layer deposition of CuAl2 on itself. The slab was cut from the crystal at rev-vdW-DF2's lattice (a = 6.044, c = 4.870 Å), and is 7.1 Å thick, with its lowest 55% of atoms held and Al outermost. In rev-vdW-DF2 it had the lowest surface energy of 29 endings of 9 low-index faces that aren't polar, each in its smallest cell, at chemical potentials midway between those of the film's equilibria with its two neighbouring solids. In rev-vdW-DF2's tests of this slab with Cl, CO and an adatom, a finer k-mesh than the energies' moved an energy of adsorption by up to 0.07 eV (5.8%), a wider cell (where the site was the same) by 0.02 eV (1.8%), and more held layers by 0.10 eV (8.0%), where the percentages are of those energies' mean size. The film is taken to be this form of the crystal, though it may grow in another, or be amorphous.", "method": "Plane-wave PAW DFT. rev-vdW-DF2 made the structures and vibrations, from starts that learned potentials proposed, and r²SCAN+rVV10, optB88-vdW and RPBE are single points on those structures. optB88-vdW is close kin to rev-vdW-DF2, so their agreement shows little, and RPBE has no dispersion, so it binds large fragments too weakly. A star marks what is adsorbed. Each fragment is alone in its cell on a clean face, where a film that grows is crowded and rough. Energies are electronic, with no zero-point energy unless they say so. The slab is Al80Cu30, with its lowest 60 atoms held, in a cell of 1.83 nm² by 27.5 Å, with a dipole correction. Its k-mesh is 2×2 shifted for structures and 3×3 for energies, which are extrapolated from a Gaussian smearing of 0.2 eV. Each energy had a search for lower electronic states. rev-vdW-DF2's also tested for a magnet, and the other methods have spin only where it found one. Free molecules and solids were relaxed in rev-vdW-DF2 too, in cells and meshes of their own, and each method has one cutoff for them and the slab. Atoms count as bonded within 1.22 times the sum of their covalent radii plus 0.1 Å, and hollows of different stacking aren't told apart. Wavenumbers are with the slab held still, so by the reduced mass the stretch of a bond to one of its atoms is too low, by up to about half where that atom is much the lighter.", "search": "The learned potential PET-MAD relaxed 112 starts, which were made by bringing the free molecule down onto the face, and as that could put its centre on the slab, 72 more that were docked. It then tried 96 changes to the lowest. Another learned potential relaxed 144 more starts. DFT relaxed 4 of the proposed structures.", "known_errors": ["Against 9 binding energies of H, O and small molecules on Ru, Rh and Ir, derived from measurements, the mean absolute error was 0.33 eV (29% of the mean size) in rev-vdW-DF2, 0.49 (43%) in r²SCAN+rVV10, 0.33 (29%) in optB88-vdW and 0.29 (25%) in RPBE. In rev-vdW-DF2, all of them were too strong. RPBE's error is mostly that of NH₃ and two alkanes, which it binds too weakly or not at all. In rev-vdW-DF2, 7 differences between them of over 0.2 eV (0.61 on average) were 25% off, and 100% had the right sign. So rev-vdW-DF2 missed our pass mark (0.2 eV and 25%, with differences under 50% off and 85% right in sign). Trends between faces are barely tested. No measured case had a halogen, a precursor or a large ligand, or was on Mo or a compound.", "In all 26 whole reactions that were checked against tabulated enthalpies (of metal halides, carbonyls and RuO₄), all four methods put the way from the gaseous precursor to the film too far uphill, by a mean 1.6 to 1.9 eV a molecule (47% to 57% of the mean size). Their spread doesn't show this error, and how it's shared among the steps is unknown.", "A random 75 early fragments were searched again, about three times as hard and from another seed. In rev-vdW-DF2 that found a state over 0.1 eV lower (3% of a mean formation energy) in 6 of them, by at most 0.8 eV. The larger ones among them had had about 50 to 65 starts on PET-MAD, where later ones have 112."], "first_starts_that_became_something_else_on_PET-MAD": {"Cu(vtms)* + hfac*": 32, "Cu(CF2C(O)CHC(CF3)O)(vtms)* + F*": 7, "Cu(hfac)* + vtms*": 1}, "adsorption_energy_eV": {"reaction": "Cu(hfac)(vtms)(g) → Cu(hfac)(vtms)*", "rev-vdW-DF2": -3.35, "r²SCAN+rVV10": -3.55, "optB88-vdW": -3.68, "RPBE": -1.24, "range": "2.44 eV, 83% of their mean size (0.33 eV without RPBE)", "signs": "agree"}, "formation_energy_eV": {"reaction": "Cu(solid) + 10 CH4(g) + SiH4(g) + 2 H2O(g) + 6 HF(g) → Cu(hfac)(vtms)* + 20.5 H2(g)", "rev-vdW-DF2": 9.57, "r²SCAN+rVV10": 10.48, "optB88-vdW": 8.87, "RPBE": 13.89, "range": "5.02 eV, 47% of their mean size (1.61 eV without RPBE)", "signs": "agree"}, "desorption": {"about": "Whole, by detailed balance with an ideal gas, assuming that every collision sticks with no barrier, on 15 sites a nm². It may react sooner. The adsorbate's atoms vibrate harmonically on a rigid slab, with imaginary modes and those under 50 cm⁻¹ raised to that, which understates the entropy of what is loosely bound.", "°C": [200, 300, 400], "rev-vdW-DF2_zero_point_change_on_adsorbing_eV": -0.05, "free_energy_of_adsorption_at_10_Pa_eV": {"rev-vdW-DF2": [-1.84, -1.52, -1.21], "r²SCAN+rVV10": [-2.04, -1.72, -1.41], "optB88-vdW": [-2.17, -1.85, -1.54], "RPBE": [0.28, 0.59, 0.9]}, "log10_rate_constant_per_s": {"rev-vdW-DF2": [-16.0, -9.8, -5.5], "r²SCAN+rVV10": [-18.1, -11.5, -7.0], "optB88-vdW": [-19.5, -12.7, -8.0], "RPBE": [6.6, 8.8, 10.3], "range": [26.1, 21.5, 18.3], "range_without_RPBE": [3.5, 2.9, 2.5]}}, "in_rev-vdW-DF2": {"bonded": "Cu to 3 Al; O to 1 Al (×2); C to 1 Al", "bonds_to_the_slab_Å": {"Cu1–Al(s)": [2.44, 2.67, 2.91], "O20–Al(s)": [1.82], "C21–Al(s)": [2.19], "O25–Al(s)": [1.83]}, "own_bonds_Å": {"Cu1–C2": 2.05, "Cu1–C5": 2.09, "C2–C5": 1.39, "C5–Si7": 1.89, "Si7–C8": 1.88, "Si7–C12": 1.88, "Si7–C16": 1.88, "Cu1–O20": 2.06, "O20–C21": 1.44, "C21–C22": 1.48, "C22–C24": 1.36, "C24–O25": 1.34, "C24–C26": 1.52, "C26–F27": 1.36, "C26–F28": 1.36, "C26–F29": 1.35, "C21–C30": 1.52, "C30–F31": 1.37, "C30–F32": 1.36, "C30–F33": 1.36}, "bader_charge_e": -2.38, "bader_charges_e": {"Cu1": 0.12, "C2": -0.12, "C5": -0.75, "Si7": 2.79, "C8": -0.71, "C12": -0.7, "C16": -0.71, "O20": -1.28, "C21": 0.03, "C22": -0.05, "C24": 0.56, "O25": -1.34, "C26": 1.71, "F27": -0.62, "F28": -0.65, "F29": -0.63, "C30": 1.68, "F31": -0.63, "F32": -0.64, "F33": -0.66}, "work_function_eV": {"clean": 4.06, "with_it": 4.24}, "largest_move_of_a_slab_atom_Å": 0.58, "wavenumbers_cm-1": "25 30 36 44 45 47 55 65 70 73 82 91 115 125 127 148 158 164 165 175 181 189 199 201 212 234 245 276 295 317 334 337 360 362 414 435 462 467 493 520 551 568 591 611 635 638 653 666 677 682 683 729 747 757 772 831 837 839 842 846 933 936 943 1007 1013 1031 1038 1073 1100 1138 1166 1221 1223 1237 1237 1244 1330 1341 1390 1398 1405 1410 1414 1419 1480 1584 2913 2921 2942 2983 2990 2991 3003 3011 3014 3018 3042 3082 3091", "poses_and_their_eV_above_it_on_the_structures_mesh": [["Cu to 3 Al; O to 1 Al (×2); C to 1 Al", 0.0], ["Cu to 3 Al; O to 1 Al (×2); C to 1 Al", 0.03], ["Cu to 3 Al; O to 1 Al (×2); C to 1 Al", 0.12], ["Cu to 3 Al and 1 Cu; O to 1 Al; C to 1 Al; O to 2 Al", 0.35]], "structure_Å": "Cu1 0.00 0.00 2.10; C2 1.53 0.19 3.45; H3 1.95 -0.83 3.49; H4 2.22 0.97 3.12; C5 0.34 0.51 4.09; H6 -0.19 -0.32 4.59; Si7 -0.18 2.27 4.52; C8 1.28 3.41 4.20; H9 2.16 3.14 4.81; H10 1.01 4.45 4.45; H11 1.58 3.40 3.14; C12 -0.67 2.27 6.33; H13 -1.51 1.58 6.51; H14 -0.98 3.27 6.66; H15 0.17 1.94 6.97; C16 -1.64 2.88 3.49; H17 -2.53 2.26 3.63; H18 -1.37 2.86 2.42; H19 -1.88 3.92 3.76; O20 -2.05 -0.04 1.88; C21 -3.02 -1.05 2.23; C22 -2.47 -2.31 2.77; H23 -3.17 -2.89 3.37; C24 -1.21 -2.81 2.69; O25 -0.14 -2.29 2.06; C26 -0.82 -3.98 3.59; F27 -0.19 -3.52 4.71; F28 0.06 -4.83 2.99; F29 -1.88 -4.71 4.00; C30 -3.95 -0.44 3.27; F31 -3.31 -0.15 4.45; F32 -4.96 -1.30 3.58; F33 -4.52 0.72 2.86; Al(s) 0.11 -1.95 0.28; Al(s) -2.09 0.47 0.14; Al(s) 1.01 0.68 -0.02; Al(s) -4.12 -1.62 0.42"}, "run_times": ["a search for a fragment's poses with the learned potential PET-MAD (143 atoms): 3,573 s on 16 vCPUs (AMD EPYC).", "relaxations with a learned potential, and not DFT (143 atoms): 70 s on one shared H100.", "rev-vdW-DF2 relaxation of a slab, 5 runs (110 to 143 atoms): 31 to 782 s each on 16 vCPUs (AMD EPYC).", "rev-vdW-DF2 single point on a slab, with a search for lower electronic states, 3 runs (110 to 143 atoms): 26 to 339 s each on 16 vCPUs (AMD EPYC).", "r²SCAN+rVV10 single point on a slab, with a search for lower electronic states, 2 runs (110 to 143 atoms): 165 to 423 s each on 16 vCPUs (AMD EPYC).", "optB88-vdW single point on a slab, with a search for lower electronic states, 2 runs (110 to 143 atoms): 61 to 142 s each on 16 vCPUs (AMD EPYC).", "RPBE single point on a slab, with a search for lower electronic states, 2 runs (110 to 143 atoms): 47 to 135 s each on 16 vCPUs (AMD EPYC).", "rev-vdW-DF2 force constants of an adsorbate by finite differences in the DFT code, 6 runs (143 atoms): 1,107 to 1,676 s each on 16 vCPUs (AMD EPYC)."]}